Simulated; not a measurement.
{"formula": "FeNi2ZnN", "space_group": "P4/mmm", "property": "orbital make-up of the electronic states", "method": {"name": "r²SCAN, with Löwdin's projections of the states", "program": "our DFT code", "known_error": "In our tests on 61 crystals, our DFT code and VASP agreed within 0.05 eV on a centre and 1 point on a share nine times in ten, but another choice of orbitals often changes a share by 10 to 60% of itself, and typically moves a centre by 0.1 eV, or by 0.3 for an early metal's d and 0.7 for a metal's p."}, "notes": ["Our DFT code projects the states on free atoms' orbitals, made orthogonal by Löwdin's method, and our own script averages over energy, so counts and shares are approximate.", "A shell's centre is the mean energy of the middle 80% of its filled states, over all its element's atoms, and its marks are the means around their 10% and 90% points. Its count includes its share of the bonds, so a formally empty shell has one too.", "What a shell has below the lowest energy that is counted, as in the 2s bands of N, O and F, is left out, so its count can be short.", "In our tests against measurement (in arXiv:1505.05245 and arXiv:2007.11150), r²SCAN put the d states of Zn and Cd 1.6 to 3.2 eV too high.", "Energies are from the Fermi level, and states are counted down to −12 eV, or −17 for Zn 3d. A shell may have gaps between its marks, so its centre is a mean and needn't be a level. Weight in a distant band can pull a mark far out, and the centre too.", "Densities of states are of both spins, and are converged to about 5%, except beside narrow peaks and in dips. Those at the Fermi level are averaged over about 0.1 eV, so beside a steep edge they take in its tail.", "The rest of the states lies in shells that aren't named, such as most elements' outer s, or in no orbital, as between the atoms. Most metals' empty p shells aren't projected on, so their neighbours' counts and shares take in part of that weight.", "The remaining notes are on the crystal's structure and ground state.", "r²SCAN can give a metal moments that are too large, or that the real one lacks, and can choose the wrong order."], "values": {"filled_shells": {"Fe 3d": {"electrons_per_atom": 6.7, "centre_eV": -2.78, "lower_mark_eV": -5.9, "upper_mark_eV": -0.6}, "Ni 3d": {"electrons_per_atom": 8.8, "centre_eV": -1.91, "lower_mark_eV": -4.4, "upper_mark_eV": -0.6}, "Zn 3d": {"electrons_per_atom": 10.0, "centre_eV": -7.37, "lower_mark_eV": -7.6, "upper_mark_eV": -7.0}, "N 2p": {"electrons_per_atom": 4.4, "centre_eV": -6.84, "lower_mark_eV": -8.5, "upper_mark_eV": -3.1}}, "states_at_the_fermi_level_per_eV_per_atom": 0.37, "mean_states_per_eV_per_atom_in_ranges_from_the_fermi_level": {"−1.5 to 0 eV": 1.29, "−0.3 to 0 eV": 0.72, "0 to 0.3 eV": 0.28, "0 to 1.5 eV": 0.31}, "shares_at_the_fermi_level_percent": {"Ni 3d": 55, "Fe 3d": 24, "N 2p": 8, "the rest": 13}, "states_at_the_fermi_level_per_eV_per_atom_of_its_element": {"Fe 3d": 0.44, "Ni 3d": 0.51, "Zn 3d": 0.007, "N 2p": 0.15}}, "structure": {"cell": {"a": 3.76, "c": 3.751}, "sites": [["Fe", "1a", 0, 0, 0], ["Ni", "2e", 0, 0.5, 0.5], ["Zn", "1c", 0.5, 0.5, 0], ["N", "1b", 0, 0, 0.5]], "relaxed_in": "r²SCAN", "starting_structure": "a calculated one from the Alexandria database"}, "ground_state": {"method": "r²SCAN", "program": "our DFT code", "energy_above_hull_meV_per_atom": 21, "magnetic_order": "antiferromagnetic"}, "notes_on_the_results": {"notes": ["Within 1.5 eV of the Fermi level the density of states, per eV and atom and averaged over about 0.1 eV, is highest (2.43) at −1.30 eV. It stays above half of that from −2.18 to −1.07 eV, which reaches beyond those 1.5 eV. Within 1.5 eV of the Fermi level it is lowest (0.14) at +0.85 eV."]}, "run_times": {"this_property": ["Our DFT code, r²SCAN single point with density of states (10 atoms, 500 k-points, 2,916-point k-mesh for the density of states, spin-polarised): 21 s on 16 vCPUs (AMD EPYC)."]}}